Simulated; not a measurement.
{"formula": "Ba2Ti7O16", "space_group": "R-3", "property": "relaxed structure and formation energy", "method": {"name": "r²SCAN", "program": "dft", "known_error": "On oxides and halides in our tests, it missed measured formation enthalpies by 0.07 eV per atom and volumes by 1% on average. Its competing phases and elements may have used any of our builds. Put on one zero, their energies agreed within 0.13 meV per atom in nine of ten, but about one magnetic run in fifty ended in another state."}, "notes": ["A learned potential took the relaxation's first steps, and DFT finished it. No distortion of lower symmetry was looked for, except any that an order of spins or orbitals brings, so the crystal may be unstable against one.", "The hull is built from a list of measured and predicted phases of these elements, in the same method. Most of those were relaxed by a learned potential and then loosely by DFT, which in a few left the potential's cell as it was.", "In our tests the cohesive energies of 22 transition metals missed by 0.4 eV per atom on average, and a compound carries its elements' errors in proportion.", "A label such as Ti1 counts that element's sites, in the structure's order.", "The formation energy is relative to bcc Ba, ω-Ti (lower in r²SCAN than its usual form) and O₂ molecules.", "Our list of phases has no other structure of this formula, so none was compared.", "The gap in r²SCAN is typically 20 to 30% too narrow, by our tests."], "structure": {"cell": {"a": 6.168, "c": 25.366}, "sites": [["Ba", "6c", 0, 0, 0.3337], ["Ti", "3a", 0, 0, 0], ["Ti", "18f", 0.0021, 0.3681, 0.8818], ["O", "6c", 0, 0, 0.2301], ["O", "6c", 0, 0, 0.436], ["O", "18f", 0.0057, 0.2589, 0.9526], ["O", "18f", 0.0161, 0.2803, 0.138]], "relaxed_in": "r²SCAN", "before_relaxation": {"source": "a guess, made by putting other elements into a known structure and scaling its cell", "space_group": "R-3", "cell": {"a": 6.181, "c": 25.911}, "sites": [["Ba", "6c", 0, 0, 0.3339], ["Ti", "3a", 0, 0, 0], ["Ti", "18f", 0.0026, 0.3675, 0.8834], ["O", "6c", 0, 0, 0.2332], ["O", "6c", 0, 0, 0.433], ["O", "18f", 0.0064, 0.2673, 0.9547], ["O", "18f", 0.0129, 0.2863, 0.1374]]}}, "values": {"formation_energy_eV_per_atom": -3.24, "energy_above_hull_meV_per_atom": 146, "cohesive_energy_eV_per_atom": 6.53, "band_gap_eV": 2.86, "gap_is_direct": false, "least_direct_gap_eV": 2.94, "density_g_per_cm3": 5.16, "volume_Å3_per_atom": 11.14, "magnetic_order": "none", "dimensions_of_bonding": 3, "is_polar": false, "nearest_neighbours_Å": {"Ti–O": 1.92, "Ba–O": 2.6}, "neighbours": {"Ba": "8 O at 2.60 to 2.64 Å", "Ti1": "6 O at 1.99 Å [TiO₆ octahedron]", "Ti2": "7 O at 1.92 to 2.28 Å", "O1 and O2": "3 Ti at 1.99 to 2.01 Å and 1 Ba at 2.60 to 2.63 Å", "O3": "2 Ti at 1.92 and 1.99 Å (148° apart) and 2 Ba at 2.61 and 2.64 Å", "O4": "4 Ti at 1.98 to 2.28 Å"}, "shortest_distances_of_other_pairs_Å": {"Ti–Ti": 3.15, "Ba–Ti": 3.56, "Ba–Ba": 3.56}, "lowest_mixture_of_other_formulas": [{"formula": "Ba4Ti13O30", "space_group": "Cmce", "share_of_atoms": 0.752, "formation_energy_eV_per_atom": -3.389, "structure_is_from": "the Materials Project"}, {"formula": "Ba2Ti9O20", "space_group": "P-1", "share_of_atoms": 0.248, "formation_energy_eV_per_atom": -3.375, "structure_is_from": "the Materials Project"}], "energy_above_that_mixture_meV_per_atom": 146}, "notes_on_the_results": {"notes": ["Through its 8 O, Ba shares edges with 3 Ba and 9 Ti. Through its 6 O, Ti1 shares edges with 6 Ba, and corners with 6 Ti (Ti–O–Ti 148°). Through its 7 O, Ti2 shares edges with 2 Ba and 7 Ti, and corners with 3 Ti.", "No moments survive from a start with parallel spins.", "The band gap is indirect, from Γ to a point near k = (0.62, −0.33, 0.67). The least direct gap lies at a point near k = (0.43, −0.33, 1.06). Here k is in the reciprocal axes of the conventional cell."]}, "run_times": {"relaxation_and_ground_state": ["The learned potential PET-MAD, first guess at the structure, which DFT may not use (25 atoms): 17 s on 4 vCPUs (AMD EPYC).", "r²SCAN single point (25 atoms, 32 k-points, spin-polarised): 11 s on 4 vCPUs (AMD EPYC).", "r²SCAN single point (25 atoms, 196 k-points): 8 s on 16 vCPUs (AMD EPYC).", "r²SCAN relaxation (25 atoms, 32 k-points, 6 steps): 8 s on 16 vCPUs (AMD EPYC).", "r²SCAN single point with band energies, 2 runs (25 atoms, 32 k-points): 8 s (bands at 51 k-points) and 11 s (bands at 60 k-points) on 16 vCPUs (AMD EPYC).", "r²SCAN single point with band energies (25 atoms, 32 k-points, bands at 15 k-points): 8 s on 4 vCPUs (AMD EPYC).", "Together these used 12 vCPU-minutes."]}}